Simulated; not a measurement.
{"formula": "Zr6SnBi", "space_group": "Amm2", "property": "Mössbauer parameters", "of": {"nucleus": "119Sn"}, "method": {"name": "r²SCAN", "program": "dft", "known_error": "In our tests its isomer shifts missed 27 measured ones by 0.12 mm/s on average, and its splittings were typically a quarter off, and too large for tin(II)."}, "notes": ["The parameters are for atoms at rest. Velocities are for the γ ray of 23.87 keV. The splitting has the sign of eQVzz, for the excited level's tabulated quadrupole moment Q of −132 mb (Stone, IAEA, INDC(NDS)-0833, 2021).", "The isomer shift is against CaSnO₃ or SnO₂, from the density at the nucleus by a straight line that is fitted to the measured shifts of 27 sites. How well it ranks similar crystals hasn't been tested.", "Spin–orbit coupling is left out, which can move the gradients at and beside Sn and Bi. In our tests it moved some heavy elements' by next to nothing, and Bi's in Bi₂Se₃ by over half."], "structure": {"cell": {"a": 5.195, "b": 6.757, "c": 10.341}, "sites": [["Zr", "2a", 0, 0, 0], ["Zr", "2b", 0.5, 0, 0.2589], ["Zr", "4d", 0, 0.2305, 0.7269], ["Zr", "4e", 0.5, 0.2275, 0.5315], ["Sn", "2a", 0, 0, 0.4613], ["Bi", "2b", 0.5, 0, 0.7978]], "relaxed_in": "r²SCAN", "starting_structure": "a calculated one from the Alexandria database"}, "values": {"sites": {"Sn": {"isomer_shift_mm_per_s": 1.54, "quadrupole_splitting_mm_per_s": -0.17, "Vzz_1e21_V_per_m2": 2.03, "asymmetry": 0.24, "Vzz_axis": "along b"}}}, "ground_state": {"method": "r²SCAN", "program": "dft", "energy_above_hull_meV_per_atom": 36, "magnetic_order": "none"}, "notes_on_the_results": {"notes": ["By Löwdin's projections, Sn's valence shell holds 1.33 s and 3.22 p electrons, of which the p orbital along the axis of Vzz holds 1.07 electrons, and the two across it 1.07 each on average. These counts move charge from anions to cations, so they compare only between sites with like neighbours, and to about 0.03 electron. In our tests an imbalance of under 0.2 electron followed the gradient poorly. In a few test crystals an s electron was worth about +3.6 mm/s of shift, and a p electron −0.4."]}, "run_times": {"this_property": ["r²SCAN single point with electric field gradients, 2 runs (8 atoms): 21 s (1,008 k-points) and 33 s (2,112 k-points) on 16 vCPUs (AMD EPYC).", "r²SCAN single point (8 atoms, 480 k-points): 41 s on 4 vCPUs (AMD EPYC).", "Together these used 17 vCPU-minutes."]}}